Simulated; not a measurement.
{"material": "RuAl(110) on LaPO₄(001) (monazite structure)", "family": "metal films on ceramics with which they would react", "design": {"metal": "RuAl(110)", "substrate": "LaPO4(001)"}, "interface": "RuAl(110) on LaPO₄(001) (monazite structure)", "metal_structure": "caesium chloride", "model": "A clean film on a clean face, at 0 K. It is strained to a common cell with at least six of its atoms to a layer, and never to a smaller one or a multiple of that, even where the two lattices match, so it usually meets the face at many different sites. The work of adhesion is the work to part them, or twice the metal's surface energy if that is less. The contact angle follows from it by the Young–Dupré equation.", "method": "r²SCAN+rVV10 with PAW at 450 eV, in the DFT code. The learned potential PET-MAD searched for the face's reconstruction and the film's placing, and DFT relaxed the lowest that it found, with the ceramic's lower half held and the film's outer layers rigid. There is no dipole correction. Each material's crystal and surface energy, and an insulator's band edges, were calculated once beforehand, and aren't among this design's timed runs.", "check_against_measurements": {"summary": "This method failed its check. On 45 pairs that would react, changes in the work of adhesion were 1.3 J/m² from those of liquid drops, mostly read at second hand, where 0.45 was allowed and predicting none gives 0.94. Under half of the large changes had the right sign. The drops' works were divided by 0.78, for temperature. A real drop lies on the products of its reaction, while this film lies on the unreacted crystal. The angle was not scored, and the height and any barrier are unchecked.", "properties": {}}, "known_limit": "The work to part is the strained film's, while the metal's surface energy is the unstrained one. The contact angle, the cap on the work of adhesion and any interface energy therefore mix the two, and may be biased where the strain changes the film's area by over 5%, as it does in this cell. The size of that bias wasn't calculated.", "warnings": ["The film is perfectly ordered, and none of its elements is let gather at a face. Its contact angle is only formal."], "work_of_adhesion_J_per_m2": 0.81, "work_to_part_J_per_m2": 0.81, "work_to_part_before_sides_relax_J_per_m2": 1.25, "work_to_part_by_PET_MAD_J_per_m2": 0.51, "given_back_as_sides_relax_J_per_m2": {"film": 0.19, "ceramic": 0.25}, "contact_angle_degrees": 134, "metal_surface_energy_J_per_m2": 2.7, "ceramic_surface_energy_mean_of_both_faces_J_per_m2": 0.88, "first_layer_above_highest_ceramic_atom_angstrom": 1.93, "first_layer_to_nearest_ceramic_atom": {"Al–O": {"least_angstrom": 1.87, "mean_angstrom": 2.88, "film_atoms": 12, "film_atoms_near_the_least": 3, "near_means_within_angstrom": 0.35}, "Al–P": {"least_angstrom": 2.98, "mean_angstrom": 3.84, "film_atoms": 12, "film_atoms_near_the_least": 3, "near_means_within_angstrom": 0.35}, "Al–La": {"least_angstrom": 3.52, "mean_angstrom": 3.82, "film_atoms": 12, "film_atoms_near_the_least": 9, "near_means_within_angstrom": 0.35}, "Ru–O": {"least_angstrom": 2.19, "mean_angstrom": 2.9, "film_atoms": 12, "film_atoms_near_the_least": 5, "near_means_within_angstrom": 0.35}, "Ru–P": {"least_angstrom": 3.24, "mean_angstrom": 3.9, "film_atoms": 12, "film_atoms_near_the_least": 5, "near_means_within_angstrom": 0.35}, "Ru–La": {"least_angstrom": 3.24, "mean_angstrom": 3.89, "film_atoms": 12, "film_atoms_near_the_least": 3, "near_means_within_angstrom": 0.35}}, "in_the_top_angstrom_of_a_cell_of_the_bare_face": "3 O and 1 P", "area_angstrom2": 137.6, "film_principal_strains": [-0.0309, -0.0557], "angle_as_laid_between_film_shortest_in_plane_bond_and_face_shortest_repeat_degrees": 0.0, "k_mesh": [4, 2, 1], "electron_barrier_with_HSE06_edges_eV": 3.03, "ceramic_HSE06_gap_on_its_mesh_eV": 7.56, "barrier_range_over_the_middle_atoms_eV": 0.32, "barrier_definition": "The bulk's HSE06 conduction edge, lined up on the electrostatic potential at the slab's middle atoms, less the slab's r²SCAN+rVV10 Fermi level. The range is the span of those atoms' line-ups. That span is between single sites of a thin, relaxed slab, and isn't the mean's error. In 173 test designs the innermost atoms alone moved the mean by at most about 0.25 eV.", "bulk_HSE06_and_r2SCAN_edges_seconds_on_16_CPUs": 391, "crystals": ["LaPO₄ is indexed in P21/c, with a = 6.492 Å, b = 7.067 Å, c = 8.277 Å, β = 126.6°, as DFT relaxed it. It started from the Crystallography Open Database's entry 9001647, which PET-MAD relaxed first.", "RuAl is indexed in Pm-3m, with a = 2.977 Å, as DFT relaxed it. It started from the Crystallography Open Database's entry 1527371, which PET-MAD relaxed first."], "structure_relaxed_by_PET_MAD": {"cell_angstrom": [[0.0, 7.067, 0.0], [-19.477, 0.0, 0.0], [0.0, 0.0, 32.214]], "elements": ["O", "O", "O", "O", "O", "O", "O", "O", "O", "P", "P", "P", "La", "La", "La", "O", "O", "O", "O", "O", "O", "La", "La", "La", "P", "P", "P", "O", "O", "O", "O", "O", "O", "O", "O", "O", "O", "O", "O", "O", "O", "O", "O", "O", "O", "P", "P", "P", "La", "La", "La", "O", "O", "O", "O", "O", "O", "La", "La", "La", "P", "P", "P", "O", "O", "O", "O", "O", "O", "O", "O", "O", "O", "O", "O", "O", "O", "O", "O", "O", "O", "P", "P", "P", "La", "La", "La", "O", "O", "O", "O", "O", "O", "La", "La", "La", "P", "P", "P", "O", "O", "O", "O", "O", "O", "O", "O", "O", "O", "O", "O", "O", "O", "O", "O", "O", "O", "P", "P", "P", "La", "La", "La", "O", "O", "O", "O", "O", "O", "La", "La", "La", "P", "P", "P", "O", "O", "O", "O", "O", "O", "O", "O", "O", "Al", "Al", "Al", "Al", "Al", "Al", "Al", "Al", "Al", "Al", "Al", "Al", "Ru", "Ru", "Ru", "Ru", "Ru", "Ru", "Ru", "Ru", "Ru", "Ru", "Ru", "Ru", "Al", "Al", "Al", "Al", "Al", "Al", "Al", "Al", "Al", "Al", "Al", "Al", "Ru", "Ru", "Ru", "Ru", "Ru", "Ru", "Ru", "Ru", "Ru", "Ru", "Ru", "Ru", "Al", "Al", "Al", "Al", "Al", "Al", "Al", "Al", "Al", "Al", "Al", "Al", "Ru", "Ru", "Ru", "Ru", "Ru", "Ru", "Ru", "Ru", "Ru", "Ru", "Ru", "Ru", "Al", "Al", "Al", "Al", "Al", "Al", "Al", "Al", "Al", "Al", "Al", "Al", "Ru", "Ru", "Ru", "Ru", "Ru", "Ru", "Ru", "Ru", "Ru", "Ru", "Ru", "Ru"], "positions_angstrom": [[-9.239, 4.569, 5.5], [-2.747, 4.569, 5.5], [-15.731, 4.569, 5.5], [-11.326, 5.979, 6.173], [-4.834, 5.979, 6.173], [-17.819, 5.979, 6.173], [-9.364, 1.461, 6.116], [-2.872, 1.461, 6.116], [-15.857, 1.461, 6.116], [-10.376, 4.799, 6.497], [-3.884, 4.799, 6.497], [-16.868, 4.799, 6.497], [-7.214, 4.774, 6.806], [-0.722, 4.774, 6.806], [-13.706, 4.774, 6.806], [-7.358, 0.094, 6.893], [-0.865, 0.094, 6.893], [-13.85, 0.094, 6.893], [-11.381, 3.61, 6.661], [-4.889, 3.61, 6.661], [-17.873, 3.61, 6.661], [-11.499, 1.177, 7.192], [-5.006, 1.177, 7.192], [-17.991, 1.177, 7.192], [-8.37, 1.218, 7.222], [-1.877, 1.218, 7.222], [-14.862, 1.218, 7.222], [-9.584, 5.051, 7.824], [-3.092, 5.051, 7.824], [-16.076, 5.051, 7.824], [-7.445, 2.432, 7.559], [-0.953, 2.432, 7.559], [-13.938, 2.432, 7.559], [-9.191, 0.913, 8.509], [-2.699, 0.913, 8.509], [-15.684, 0.913, 8.509], [-11.841, 6.437, 8.881], [-5.349, 6.437, 8.881], [-18.333, 6.437, 8.881], [-7.199, 4.799, 9.354], [-0.707, 4.799, 9.354], [-13.692, 4.799, 9.354], [-11.81, 2.118, 9.42], [-5.318, 2.118, 9.42], [-18.302, 2.118, 9.42], [-12.818, 5.946, 9.961], [-6.325, 5.946, 9.961], [-19.31, 5.946, 9.961], [-9.619, 5.952, 10.063], [-3.127, 5.952, 10.063], [-16.112, 5.952, 10.063], [-9.879, 3.492, 10.309], [-3.387, 3.492, 10.309], [-16.372, 3.492, 10.309], [-7.325, 7.02, 10.408], [-0.832, 7.02, 10.408], [-13.817, 7.02, 10.408], [-7.633, 2.402, 10.437], [-1.141, 2.402, 10.437], [-14.126, 2.402, 10.437], [-10.909, 2.398, 10.63], [-4.416, 2.398, 10.63], [-17.401, 2.398, 10.63], [-11.915, 5.467, 11.097], [-5.423, 5.467, 11.097], [-18.407, 5.467, 11.097], [-10.082, 1.175, 11.101], [-3.589, 1.175, 11.101], [-16.574, 1.175, 11.101], [-11.887, 2.762, 11.758], [-5.395, 2.762, 11.758], [-18.379, 2.762, 11.758], [-7.868, 4.333, 12.109], [-1.343, 4.291, 12.106], [-14.35, 4.308, 12.12], [-9.707, 5.894, 12.793], [-3.171, 5.878, 12.73], [-16.204, 5.865, 12.767], [-7.854, 1.571, 12.755], [-1.333, 1.547, 12.8], [-14.324, 1.55, 12.787], [-8.841, 4.69, 13.247], [-2.318, 4.679, 13.229], [-15.321, 4.683, 13.256], [-12.126, 4.671, 13.404], [-5.622, 4.658, 13.385], [-18.581, 4.657, 13.395], [-12.42, 0.074, 13.602], [-5.947, 0.06, 13.514], [-18.908, 0.045, 13.574], [-9.851, 3.581, 13.591], [-3.337, 3.582, 13.584], [-16.319, 3.569, 13.623], [-10.161, 1.135, 13.779], [-3.637, 1.103, 13.71], [-16.623, 1.106, 13.774], [-6.956, 1.15, 13.914], [-0.428, 1.151, 13.968], [-13.427, 1.182, 13.97], [-7.931, 5.003, 14.441], [-1.408, 5.027, 14.415], [-14.412, 5.056, 14.43], [-12.575, 2.366, 14.502], [-6.108, 2.326, 14.481], [-19.03, 2.323, 14.5], [-7.942, 0.699, 15.006], [-1.4, 0.723, 15.085], [-14.416, 0.757, 15.071], [-10.435, 6.21, 15.526], [-3.963, 6.166, 15.34], [-16.944, 6.14, 15.457], [-12.321, 4.773, 16.351], [-5.786, 4.684, 16.23], [-18.708, 4.661, 16.433], [-10.312, 2.093, 16.078], [-3.829, 2.004, 15.966], [-16.73, 1.901, 16.09], [-11.397, 5.97, 16.714], [-4.894, 5.91, 16.528], [-17.805, 5.893, 16.715], [-8.192, 5.919, 16.722], [-1.595, 5.89, 16.729], [-14.649, 6.009, 16.742], [-8.356, 3.472, 16.984], [-1.826, 3.422, 16.748], [-14.899, 3.526, 16.867], [-12.359, 7.151, 16.932], [-5.87, 7.054, 16.815], [-18.838, 7.018, 16.949], [-12.653, 2.464, 17.251], [-6.136, 2.357, 17.069], [-19.063, 2.317, 17.168], [-9.357, 2.328, 17.244], [-2.92, 2.421, 17.118], [-15.881, 2.414, 17.258], [-10.508, 5.699, 17.927], [-3.932, 5.67, 17.705], [-16.809, 5.773, 17.871], [-8.495, 1.11, 17.61], [-2.164, 1.172, 17.697], [-14.968, 1.286, 17.844], [-10.336, 2.678, 18.401], [-3.907, 2.971, 18.151], [-16.973, 2.899, 18.226], [-0.702, 3.404, 20.33], [-5.502, 3.255, 20.412], [-2.215, 0.982, 19.618], [-18.618, 5.689, 20.344], [-10.395, 3.384, 20.205], [-7.049, 0.973, 20.377], [-3.93, 5.57, 19.571], [-15.276, 3.366, 20.397], [-12.046, 0.989, 20.384], [-8.747, 5.727, 20.384], [-16.929, 0.954, 20.392], [-13.675, 5.73, 20.291], [-1.607, 5.758, 20.344], [-6.3, 5.657, 20.321], [-3.131, 3.251, 20.22], [0.096, 1.009, 20.36], [-11.182, 5.751, 20.108], [-7.882, 3.355, 20.293], [-4.55, 0.802, 20.493], [-16.156, 5.674, 20.088], [-12.85, 3.375, 20.284], [-9.518, 1.03, 20.275], [-17.735, 3.334, 20.21], [-14.482, 1.01, 20.066], [-2.299, 4.489, 22.448], [-7.163, 4.524, 22.472], [-3.904, 2.217, 22.501], [-0.678, 6.865, 22.487], [-12.027, 4.557, 22.401], [-8.787, 2.178, 22.431], [-5.572, 6.864, 22.538], [-16.907, 4.526, 22.372], [-13.665, 2.16, 22.412], [-10.422, 6.889, 22.384], [-18.524, 2.181, 22.451], [-15.287, 6.876, 22.33], [0.132, 4.508, 22.468], [-4.71, 4.562, 22.436], [-1.497, 2.134, 22.423], [-17.722, 6.862, 22.47], [-9.605, 4.531, 22.437], [-6.339, 2.171, 22.496], [-3.124, 6.882, 22.36], [-14.475, 4.542, 22.453], [-11.22, 2.195, 22.426], [-7.983, 6.893, 22.473], [-16.091, 2.159, 22.461], [-12.858, 6.886, 22.439], [-0.673, 3.346, 24.609], [-5.543, 3.346, 24.609], [-2.296, 0.99, 24.609], [-18.527, 5.701, 24.609], [-10.412, 3.346, 24.609], [-7.166, 0.99, 24.609], [-3.92, 5.701, 24.609], [-15.281, 3.346, 24.609], [-12.035, 0.99, 24.609], [-8.789, 5.701, 24.609], [-16.904, 0.99, 24.609], [-13.658, 5.701, 24.609], [-1.485, 5.702, 24.609], [-6.354, 5.702, 24.609], [-3.108, 3.346, 24.609], [0.138, 0.99, 24.609], [-11.223, 5.702, 24.609], [-7.977, 3.346, 24.609], [-4.731, 0.99, 24.609], [-16.093, 5.702, 24.609], [-12.846, 3.346, 24.609], [-9.6, 0.99, 24.609], [-17.716, 3.346, 24.609], [-14.47, 0.99, 24.609], [-2.296, 4.524, 26.714], [-7.166, 4.524, 26.714], [-3.92, 2.168, 26.714], [-0.673, 6.879, 26.714], [-12.035, 4.524, 26.714], [-8.789, 2.168, 26.714], [-5.543, 6.879, 26.714], [-16.904, 4.524, 26.714], [-13.658, 2.168, 26.714], [-10.412, 6.879, 26.714], [-18.527, 2.168, 26.714], [-15.281, 6.879, 26.714], [0.138, 4.524, 26.714], [-4.731, 4.524, 26.714], [-1.485, 2.168, 26.714], [-17.716, 6.879, 26.714], [-9.6, 4.524, 26.714], [-6.354, 2.168, 26.714], [-3.108, 6.879, 26.714], [-14.47, 4.524, 26.714], [-11.223, 2.168, 26.714], [-7.977, 6.879, 26.714], [-16.093, 2.168, 26.714], [-12.846, 6.879, 26.714]]}, "structure_relaxed_by_DFT": {"cell_angstrom": [[0.0, 7.067, 0.0], [-19.477, 0.0, 0.0], [0.0, 0.0, 32.214]], "elements": ["O", "O", "O", "O", "O", "O", "O", "O", "O", "P", "P", "P", "La", "La", "La", "O", "O", "O", "O", "O", "O", "La", "La", "La", "P", "P", "P", "O", "O", "O", "O", "O", "O", "O", "O", "O", "O", "O", "O", "O", "O", "O", "O", "O", "O", "P", "P", "P", "La", "La", "La", "O", "O", "O", "O", "O", "O", "La", "La", "La", "P", "P", "P", "O", "O", "O", "O", "O", "O", "O", "O", "O", "O", "O", "O", "O", "O", "O", "O", "O", "O", "P", "P", "P", "La", "La", "La", "O", "O", "O", "O", "O", "O", "La", "La", "La", "P", "P", "P", "O", "O", "O", "O", "O", "O", "O", "O", "O", "O", "O", "O", "O", "O", "O", "O", "O", "O", "P", "P", "P", "La", "La", "La", "O", "O", "O", "O", "O", "O", "La", "La", "La", "P", "P", "P", "O", "O", "O", "O", "O", "O", "O", "O", "O", "Al", "Al", "Al", "Al", "Al", "Al", "Al", "Al", "Al", "Al", "Al", "Al", "Ru", "Ru", "Ru", "Ru", "Ru", "Ru", "Ru", "Ru", "Ru", "Ru", "Ru", "Ru", "Al", "Al", "Al", "Al", "Al", "Al", "Al", "Al", "Al", "Al", "Al", "Al", "Ru", "Ru", "Ru", "Ru", "Ru", "Ru", "Ru", "Ru", "Ru", "Ru", "Ru", "Ru", "Al", "Al", "Al", "Al", "Al", "Al", "Al", "Al", "Al", "Al", "Al", "Al", "Ru", "Ru", "Ru", "Ru", "Ru", "Ru", "Ru", "Ru", "Ru", "Ru", "Ru", "Ru", "Al", "Al", "Al", "Al", "Al", "Al", "Al", "Al", "Al", "Al", "Al", "Al", "Ru", "Ru", "Ru", "Ru", "Ru", "Ru", "Ru", "Ru", "Ru", "Ru", "Ru", "Ru"], "positions_angstrom": [[-9.239, 4.569, 5.5], [-2.747, 4.569, 5.5], [-15.731, 4.569, 5.5], [-11.326, 5.979, 6.173], [-4.834, 5.979, 6.173], [-17.819, 5.979, 6.173], [-9.364, 1.461, 6.116], [-2.872, 1.461, 6.116], [-15.857, 1.461, 6.116], [-10.376, 4.799, 6.497], [-3.884, 4.799, 6.497], [-16.868, 4.799, 6.497], [-7.214, 4.774, 6.806], [-0.722, 4.774, 6.806], [-13.706, 4.774, 6.806], [-7.358, 0.094, 6.893], [-0.865, 0.094, 6.893], [-13.85, 0.094, 6.893], [-11.381, 3.61, 6.661], [-4.889, 3.61, 6.661], [-17.873, 3.61, 6.661], [-11.499, 1.177, 7.192], [-5.006, 1.177, 7.192], [-17.991, 1.177, 7.192], [-8.37, 1.218, 7.222], [-1.877, 1.218, 7.222], [-14.862, 1.218, 7.222], [-9.584, 5.051, 7.824], [-3.092, 5.051, 7.824], [-16.076, 5.051, 7.824], [-7.445, 2.432, 7.559], [-0.953, 2.432, 7.559], [-13.938, 2.432, 7.559], [-9.191, 0.913, 8.509], [-2.699, 0.913, 8.509], [-15.684, 0.913, 8.509], [-11.841, 6.437, 8.881], [-5.349, 6.437, 8.881], [-18.333, 6.437, 8.881], [-7.199, 4.799, 9.354], [-0.707, 4.799, 9.354], [-13.692, 4.799, 9.354], [-11.81, 2.118, 9.42], [-5.318, 2.118, 9.42], [-18.302, 2.118, 9.42], [-12.818, 5.946, 9.961], [-6.325, 5.946, 9.961], [-19.31, 5.946, 9.961], [-9.619, 5.952, 10.063], [-3.127, 5.952, 10.063], [-16.112, 5.952, 10.063], [-9.879, 3.492, 10.309], [-3.387, 3.492, 10.309], [-16.372, 3.492, 10.309], [-7.325, 7.02, 10.408], [-0.832, 7.02, 10.408], [-13.817, 7.02, 10.408], [-7.633, 2.402, 10.437], [-1.141, 2.402, 10.437], [-14.126, 2.402, 10.437], [-10.909, 2.398, 10.63], [-4.416, 2.398, 10.63], [-17.401, 2.398, 10.63], [-11.915, 5.467, 11.097], [-5.423, 5.467, 11.097], [-18.407, 5.467, 11.097], [-10.082, 1.175, 11.101], [-3.589, 1.175, 11.101], [-16.574, 1.175, 11.101], [-11.887, 2.762, 11.758], [-5.395, 2.762, 11.758], [-18.379, 2.762, 11.758], [-7.868, 4.342, 12.077], [-1.344, 4.304, 12.069], [-14.346, 4.313, 12.088], [-9.703, 5.91, 12.749], [-3.166, 5.897, 12.694], [-16.194, 5.877, 12.725], [-7.862, 1.588, 12.718], [-1.343, 1.568, 12.752], [-14.336, 1.56, 12.74], [-8.837, 4.712, 13.22], [-2.32, 4.695, 13.194], [-15.317, 4.694, 13.223], [-12.127, 4.681, 13.402], [-5.638, 4.673, 13.382], [-18.586, 4.668, 13.39], [-12.429, 0.084, 13.557], [-5.954, 0.079, 13.485], [-18.918, 0.061, 13.523], [-9.845, 3.603, 13.568], [-3.337, 3.6, 13.552], [-16.317, 3.582, 13.588], [-10.165, 1.15, 13.759], [-3.649, 1.12, 13.69], [-16.627, 1.115, 13.749], [-6.963, 1.168, 13.883], [-0.436, 1.165, 13.92], [-13.437, 1.19, 13.925], [-7.924, 5.044, 14.405], [-1.405, 5.046, 14.378], [-14.409, 5.069, 14.397], [-12.591, 2.376, 14.455], [-6.115, 2.348, 14.442], [-19.042, 2.335, 14.458], [-7.954, 0.719, 14.971], [-1.416, 0.726, 15.028], [-14.433, 0.757, 15.02], [-10.44, 6.229, 15.45], [-3.968, 6.193, 15.283], [-16.954, 6.157, 15.38], [-12.316, 4.785, 16.281], [-5.79, 4.72, 16.175], [-18.721, 4.688, 16.36], [-10.337, 2.093, 16.023], [-3.836, 2.025, 15.92], [-16.74, 1.922, 16.04], [-11.4, 5.991, 16.639], [-4.895, 5.944, 16.478], [-17.805, 5.914, 16.646], [-8.205, 5.962, 16.697], [-1.606, 5.908, 16.657], [-14.656, 6.012, 16.692], [-8.363, 3.51, 16.834], [-1.813, 3.434, 16.674], [-14.877, 3.531, 16.794], [-12.376, 7.158, 16.86], [-5.868, 7.088, 16.771], [-18.83, 7.044, 16.896], [-12.625, 2.48, 17.212], [-6.133, 2.41, 17.054], [-19.041, 2.348, 17.139], [-9.365, 2.388, 17.165], [-2.909, 2.439, 17.056], [-15.865, 2.428, 17.194], [-10.5, 5.731, 17.848], [-3.923, 5.692, 17.642], [-16.809, 5.762, 17.792], [-8.504, 1.182, 17.566], [-2.152, 1.195, 17.639], [-14.966, 1.287, 17.769], [-10.333, 2.809, 18.3], [-3.879, 2.995, 18.102], [-16.933, 2.929, 18.178], [-0.714, 3.428, 20.3], [-5.494, 3.234, 20.417], [-2.217, 1.001, 19.568], [-18.644, 5.685, 20.348], [-10.384, 3.358, 20.15], [-7.002, 0.936, 20.371], [-3.984, 5.568, 19.509], [-15.282, 3.337, 20.404], [-12.012, 0.983, 20.368], [-8.762, 5.684, 20.361], [-16.925, 0.93, 20.395], [-13.692, 5.722, 20.29], [-1.667, 5.79, 20.364], [-6.318, 5.619, 20.3], [-3.118, 3.277, 20.175], [0.066, 1.004, 20.362], [-11.219, 5.721, 20.03], [-7.879, 3.319, 20.26], [-4.491, 0.764, 20.515], [-16.165, 5.647, 20.142], [-12.847, 3.37, 20.323], [-9.485, 0.998, 20.317], [-17.757, 3.296, 20.176], [-14.455, 1.014, 20.019], [-2.275, 4.452, 22.49], [-7.162, 4.512, 22.476], [-3.907, 2.234, 22.514], [-0.664, 6.815, 22.525], [-12.028, 4.538, 22.451], [-8.774, 2.171, 22.458], [-5.597, 6.854, 22.547], [-16.904, 4.491, 22.384], [-13.655, 2.139, 22.449], [-10.428, 6.856, 22.396], [-18.512, 2.142, 22.486], [-15.279, 6.863, 22.335], [0.149, 4.463, 22.449], [-4.695, 4.571, 22.412], [-1.488, 2.084, 22.38], [-17.711, 6.823, 22.46], [-9.609, 4.501, 22.413], [-6.339, 2.159, 22.487], [-3.129, 6.879, 22.356], [-14.474, 4.525, 22.449], [-11.205, 2.173, 22.407], [-8.0, 6.882, 22.466], [-16.087, 2.14, 22.452], [-12.854, 6.869, 22.422], [-0.668, 3.327, 24.598], [-5.538, 3.327, 24.598], [-2.291, 0.971, 24.598], [-18.522, 5.682, 24.598], [-10.407, 3.327, 24.598], [-7.161, 0.971, 24.598], [-3.914, 5.682, 24.598], [-15.276, 3.327, 24.598], [-12.03, 0.971, 24.598], [-8.784, 5.682, 24.598], [-16.899, 0.971, 24.598], [-13.653, 5.682, 24.598], [-1.48, 5.682, 24.598], [-6.349, 5.682, 24.598], [-3.103, 3.327, 24.598], [0.143, 0.971, 24.598], [-11.218, 5.682, 24.598], [-7.972, 3.327, 24.598], [-4.726, 0.971, 24.598], [-16.087, 5.682, 24.598], [-12.841, 3.327, 24.598], [-9.595, 0.971, 24.598], [-17.71, 3.327, 24.598], [-14.464, 0.971, 24.598], [-2.291, 4.504, 26.704], [-7.161, 4.504, 26.704], [-3.914, 2.149, 26.704], [-0.668, 6.86, 26.704], [-12.03, 4.504, 26.704], [-8.784, 2.149, 26.704], [-5.538, 6.86, 26.704], [-16.899, 4.504, 26.704], [-13.653, 2.149, 26.704], [-10.407, 6.86, 26.704], [-18.522, 2.149, 26.704], [-15.276, 6.86, 26.704], [0.143, 4.504, 26.704], [-4.726, 4.504, 26.704], [-1.48, 2.149, 26.704], [-17.71, 6.86, 26.704], [-9.595, 4.504, 26.704], [-6.349, 2.149, 26.704], [-3.103, 6.86, 26.704], [-14.464, 4.504, 26.704], [-11.218, 2.149, 26.704], [-7.972, 6.86, 26.704], [-16.087, 2.149, 26.704], [-12.841, 6.86, 26.704]]}, "notes_on_the_results": {"warnings": ["By PET-MAD's energies of known phases, these two would react, by 0.30 eV an atom. This is their contact before any new phase has grown."]}, "run_times": ["search of a film's placings with PET-MAD (240 atoms): 262 s on 16 vCPUs (Intel Xeon).", "r²SCAN+rVV10 relaxation of a slab (240 atoms): 1,693 s on 60 vCPUs (Intel Xeon).", "r²SCAN+rVV10 relaxation of a slab, 4 runs (96 to 144 atoms): 219 to 2,146 s each on 16 vCPUs (AMD EPYC, Intel Xeon).", "r²SCAN+rVV10 levels of a slab (240 atoms): 163 s on 60 vCPUs (AMD EPYC)."]}